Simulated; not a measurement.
{"formula": "Ba2YGaTe5", "space_group": "Cmc2_1", "property": "point defect", "of": {"defect": "Ba on Y's site"}, "method": {"name": "HSE06 supercell at one k-point, with the atoms held where r²SCAN+rVV10 left them after a search in PBEsol, and corrected for its size", "program": "VASP 6.6.1, with our DFT code for the band gap and the permittivities, and pydefect 0.10.1 for the correction", "known_error": "This sort of defect wasn't checked systematically, but donors' levels deeper than 0.1 eV were 0.3 eV from measured ones on average, and anion vacancies' 0.5 eV; it binds localised holes less deeply than our study in r²SCAN, by up to 2 eV in the widest gaps."}, "notes": ["Charges from +1 to −1 were calculated, in a supercell of 54 atoms whose images lie 12.1 Å apart. There, at one mean-value k-point, away from Γ, VASP relaxed ten defect structures with PBEsol, and then, with r²SCAN+rVV10, the best at each charge that the defect held. A relaxation stops, often at its first step in the second functional, once it is predicted to gain under 4 meV more in the first or 8 meV in the second, and that gain is counted. One that runs out of steps may have up to 50 meV left. The size correction (after Kumagai and Oba) uses a static permittivity of 13.4 to 14.4 by axis.", "Only the nearest neighbours are listed, so longer bonds may be left out.", "A shallow level's depth isn't the hybrid's own, since the model takes its mass and permittivity from the study in r²SCAN.", "The remaining notes are on the crystal's structure and ground state.", "Without spin–orbit coupling, a narrow gap in r²SCAN+rVV10 of a compound of Sb, Te, Hg or Tl can be too wide as well as too narrow.", "With spin–orbit coupling a gap in r²SCAN+rVV10 is usually too narrow, so it needn't be nearer the real one than the gap without."], "caution": "Some of these results are doubtful; see the notes after them.", "values": {"host_band_gap_eV": 1.08, "stable_charges": [0, -1], "further_charges_may_be_stable": true, "transition_levels": [{"charges": "0/-1", "above_valence_band_eV": 0.04, "below_conduction_band_eV": 1.04, "kind": "shallow acceptor"}]}, "structure": {"cell": {"a": 4.467, "b": 20.16, "c": 14.149}, "sites": [["Ba", "4a", 0, 0.1215, 0], ["Ba", "4a", 0, 0.1268, 0.3612], ["Y", "4a", 0, 0.204, 0.6625], ["Ga", "4a", 0, 0.4405, 0.2609], ["Te", "4a", 0, 0.0439, 0.653], ["Te", "4a", 0, 0.2969, 0.0175], ["Te", "4a", 0, 0.3126, 0.3168], ["Te", "4a", 0, 0.3518, 0.6795], ["Te", "4a", 0, 0.4984, 0.9207]], "relaxed_in": "r²SCAN+rVV10", "starting_structure": "a measured one from the Crystallography Open Database"}, "ground_state": {"method": "r²SCAN+rVV10", "program": "our DFT code", "energy_above_hull_meV_per_atom": 0, "magnetic_order": "none"}, "notes_on_the_results": {"notes": ["VASP then ran HSE06 on three of the defect's structures and on the perfect cell, with the atoms held. Those are the states that were stable in r²SCAN or might become so, and the hybrid hasn't tested any other charge. The valence-band top is the perfect cell's highest level, moved by r²SCAN's step from its k-point to the true top, and the gap of 1.1 eV is HSE06's by our DFT code. These values leave out spin–orbit coupling, which narrows the ground state's gap by 0.23 eV.", "As the Fermi level rises through the gap, the defect's charge goes from 0 to −1. (0/−1) is shallow: no deeper state of its hole was found, and a hydrogen-like model with a calculated band mass of 0.53 free-electron masses binds it by roughly 0.037 eV. No positive state was found to be stable in the gap (but no starting structure put a second hole into the first one's distortion).", "Counting from the valence-band top, the study from r²SCAN+rVV10's energies, in the same gap, has (0/−1) at 0.13 eV. That study's energy at a charge of 0 isn't plain r²SCAN's, whose self-interaction tends to spread a carrier. The trapped hole's energy is taken from its orbital, as calculated in the same structure without that carrier.", "At a charge of −1, it has 6 Te at 3.29 to 3.49 Å and 2 Ga at 3.95 Å, where Y had 6 Te at 2.99 to 3.23 Å and 2 Ga at 3.93 Å.", "These further numbers aren't settled. Another state at a charge of 0 isn't counted, since a carrier has a wide orbital, which in so small a cell gains too much by exchange with itself. If it is counted, then by HSE06's own states, at 0 and −1, (0/−1) lies 0.00 eV above the valence-band top. The energy of so spread a hole depends on the cell. At its one k-point, the perfect crystal's highest filled level lies 0.22 eV below the valence-band top, and the hole gains up to 0.07 eV by exchange with itself."]}, "run_times": {"this_property": ["Our DFT code, r²SCAN single point (18 atoms, 20 k-points): 29 s on 4 vCPUs (AMD EPYC).", "Our DFT code, r²SCAN single point (18 atoms, 81 k-points): 22 s on 16 vCPUs (AMD EPYC).", "Our DFT code, r²SCAN single point with band energies, 2 runs (18 atoms, 40 k-points): 23 s (bands at 16 k-points) and 54 s (bands at 66 k-points) on 16 vCPUs (AMD EPYC).", "Our DFT code, r²SCAN single point with band energies (18 atoms, 40 k-points, bands at 4 k-points): 37 s on 4 vCPUs (AMD EPYC 9R45).", "Our DFT code, HSE06 single point with band energies (18 atoms, 24 k-points, bands at 1 k-point): 4.0 min on 32 vCPUs (AMD EPYC).", "Our DFT code, r²SCAN DFPT Γ-point phonons, permittivity and Born charges with their ground state (18 atoms, 81 k-points, further k-points of its own for the field's response): 16 s on one H100 GPU.", "pydefect, finite-size charge corrections, 17 runs: 2 to 4 s each on 4 vCPUs (AMD EPYC), summing to 47 s.", "Its runs, timed or not, include those on the perfect crystal, and the semilocal search for the defect's structures."]}}